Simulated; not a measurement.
{"formula": "V2Ni9Al", "space_group": "P4/mmm", "property": "magnetic ground state among collinear orders", "method": {"name": "r²SCAN", "program": "dft", "known_error": "On metals of V to Ni other than oxides and halides in our tests, it told rightly whether a magnet has a net moment or is an antiferromagnet in 82 of 96, made strong magnets' net moments 14% too large on average, and gave moments to 13 of 22 that have no magnetic order. Its competing phases and elements may have used any of our builds. Put on one zero, their energies agreed within 0.13 meV per atom in nine of ten, but about one magnetic run in fifty ended in another state."}, "notes": ["The moments are spins alone, and a site's is that within a sphere whose radius is about 0.4 of its atom's shortest bond.", "Plain r²SCAN's moments in the antiferromagnetic metals that we tested were about right where the measured ones are large, but 1 to 2 μB too high where those are about 2 μB or less. Plain r²SCAN also gives moments, small or large, to many metals that have no magnetic order."], "caution": "Some of these results are doubtful; see the notes after them.", "structure": {"cell": {"a": 3.518, "c": 10.571}, "sites": [["V", "2g", 0, 0, 0.3301], ["Ni", "1c", 0.5, 0.5, 0], ["Ni", "2e", 0, 0.5, 0.5], ["Ni", "2h", 0.5, 0.5, 0.3348], ["Ni", "4i", 0, 0.5, 0.17], ["Al", "1a", 0, 0, 0]], "relaxed_in": "r²SCAN", "starting_structure": "a calculated one from the Alexandria database"}, "values": {"magnetic_order": "antiferromagnetic", "kind_of_order_is_decided_in_this_method": false, "net_moment_μB_per_formula_unit": 0.0, "site_moments_μB": {"V": [0.53, -0.53]}, "list_of_orders": [{"order": "the ground state's order (spins opposed in all of the V–V pairs at 3.52 Å, all at 3.59 Å and none at 6.98 Å)", "energy_meV_per_magnetic_atom": -0.5}, {"order": "spins opposed in all of the V–V pairs at 3.52 Å, all at 3.59 Å and all at 6.98 Å", "energy_meV_per_magnetic_atom": -0.2}, {"order": "parallel spins", "energy_meV_per_magnetic_atom": 0}, {"order": "spins opposed in none of the V–V pairs at 3.52 Å, all at 3.59 Å and none at 6.98 Å", "energy_meV_per_magnetic_atom": 0.4}]}, "ground_state": {"method": "r²SCAN", "program": "dft", "energy_above_hull_meV_per_atom": 24}, "notes_on_the_results": {"notes": ["By their coarse meshes of k-points, the list's energies can be several meV off.", "The magnetic order is undecided, since the lowest states are too close to rank with confidence. One of them has a net moment of 0.9 μB per formula unit, and the values are for another. Spins are opposed in all of the V–V pairs at 3.52 Å and in all at 3.59 Å.", "This is the lowest state found from 13 collinear starts. The list's distances and energies, per V, are from rougher runs with fewer k-points, on the structure relaxed from parallel spins. With the full k-points, and relaxed only where that promised a gain, this state lies 0.5 meV per V below parallel spins. Relaxing this order promised next to no gain, so its structure is the one to which the parallel start relaxed. The list leaves out further states, from +1.2 up."]}}